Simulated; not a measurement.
{"formula": "MnWO4", "space_group": "P2/c", "property": "relaxed structure and ground state", "method": {"name": "rev-vdW-DF2", "program": "VASP 6.6.1", "in_general": "The crystal is relaxed with density functional theory in VASP, a plane-wave PAW code, using rev-vdW-DF2, a nonlocal van der Waals functional, with spin. DFT starts from a learned potential's guess (PET-MAD or PET-OMat) where that lies near the starting structure, and from the starting structure too where the guess goes far. A few collinear magnetic orders are tried wherever a moment survives, and the relaxation keeps the starting symmetry unless such an order lowers it. All this is at 0 K, for perfectly ordered crystals, without zero-point energy, spin–orbit coupling or a Hubbard U. VASP gives the energies, forces and stresses, and our own optimiser moves the atoms and the cell, with the stress corrected for the finite cutoff.", "caveats": ["This functional's exchange is a GGA's, which makes a magnetic insulator's gap far too narrow, or closes it. In our test rev-vdW-DF2 gave NiCl₂ 1.0 eV, where HSE06 gave 4.2."]}, "notes": ["This functional's exchange is a GGA's, which makes a magnetic insulator's gap far too narrow, or closes it. In our test rev-vdW-DF2 gave NiCl₂ 1.0 eV, where HSE06 gave 4.2."], "structure": {"cell": {"a": 4.736, "b": 5.738, "c": 4.995, "beta": 91.03}, "sites": [["Mn", "2e", 0, 0.1762, 0.25], ["W", "2f", 0.5, 0.6781, 0.25], ["O", "4g", 0.2426, 0.124, 0.5994], ["O", "4g", 0.2833, 0.3937, 0.0624]], "relaxed_in": "rev-vdW-DF2", "starting_structure": "a measured one from the Crystallography Open Database", "before_relaxation": {"space_group": "P2/c", "cell": {"a": 4.828, "b": 5.761, "c": 4.997, "beta": 91.14}, "sites": [["Mn", "2e", 0, 0.1849, 0.25], ["W", "2f", 0.5, 0.68, 0.25], ["O", "4g", 0.25, 0.125, 0.608], ["O", "4g", 0.289, 0.398, 0.059]]}}, "values": {"volume_Å3_per_atom": 11.31, "density_g_per_cm3": 7.41, "formation_energy_eV_per_atom": -2.11, "band_gap_eV": 1.18, "least_direct_gap_eV": 1.3, "magnetic_order": "antiferromagnetic", "net_spin_moment_μB_per_formula_unit": 0.0, "largest_atomic_spin_moment_μB": 3.89}, "measured": ["Measured at an unlisted temperature: a = 4.828 Å, b = 5.761 Å, c = 4.997 Å and β = 91.14° (Zeitschrift für Kristallographie 207, 193, 1993; COD 9013908). The relaxed volume is 2.3% smaller. In the measured cell, the relaxed fractional coordinates put every atom within 0.06 Å of its measured place."], "notes_on_the_results": {"notes": ["Relaxed MnWO₄: space group P2/c, 12 atoms in the primitive cell, 11.31 Å³ per atom, 7.41 g/cm³", "Neighbours: Mn has 6 O (2 at 2.07, 2 at 2.09 and 2 at 2.21 Å) [MnO₆ octahedron, angles 78 to 106°]. W has 6 O (2 at 1.82, 2 at 1.93 and 2 at 2.14 Å) [WO₆ octahedron, uneven bonds, angles 75 to 103°]. O1 has 1 W at 1.82 Å and 2 Mn at 2.09 and 2.21 Å. O2 has 2 W at 1.93 and 2.14 Å and 1 Mn at 2.07 Å. The shortest Mn–Mn distance is 3.21 Å, W–W 3.23 Å and Mn–W 3.51 Å.", "Formation energy: −2.110 eV per atom, from antiferromagnetic γ-Mn (space group I4/mmm, not its usual form), bcc W (space group Im-3m) and O₂ molecules.", "Magnetism: antiferromagnetic, with no net moment. Spins are parallel out to 4.48 Å, and opposed in all of the Mn–Mn pairs at 4.74 Å and in none at 5.00 Å. The spins form alternating (100) layers, 4.7 Å apart. The moments within atomic spheres, whose radii are about 0.4 of each atom's shortest bond and so grow with it, are Mn ±3.89 μB.", "This is the lowest state found from 14 collinear starts. On the structure relaxed from parallel spins, rougher runs with fewer k-points give the states these energies in meV per Mn, by the share of Mn–Mn pairs that are opposed: this order (none at 3.23 Å and all at 4.76 Å), −47; half at 3.23 Å and none at 4.76 Å, −42; all at 3.23 Å and all at 4.76 Å, −42; half at 3.23 Å and all at 4.76 Å, −41; parallel, 0. With each relaxed and with the full k-points, this state lies 49 meV per Mn below parallel spins. The list leaves out further states, from −41 up.", "Band gap (rev-vdW-DF2): 1.18 eV, indirect. The least direct gap is 1.30 eV. That is in the zone of the magnetic cell, which is twice as large as the crystal's primitive cell and folds its bands."]}, "run_times": {"this_calculation": ["VASP, rev-vdW-DF2 single point, 10 runs (12 atoms, spin-polarised): from 51 s (36 k-points, light settings) to 3.9 min (144 k-points) on 16 vCPUs, summing to 21 min.", "VASP, rev-vdW-DF2 single point, 13 runs (spin-polarised): from 2.6 min (24 atoms, 32 k-points, light settings) to 9.5 min (24 atoms, 72 k-points) on 32 vCPUs, summing to 73 min.", "The learned potential PET-OMat, finite-difference Hessian to precondition DFT's relaxation, 3 runs: from 9 s to 12 s (both of those: 12 atoms) on 4 vCPUs (AMD EPYC), summing to 31 s.", "VASP, rev-vdW-DF2 relaxation, 2 runs (12 atoms, spin-polarised): 3.5 min (36 k-points, 5 steps) and 4.2 min (72 k-points, 3 steps) on 16 vCPUs (AMD EPYC).", "VASP, rev-vdW-DF2 relaxation (24 atoms, 18 k-points, spin-polarised, 5 steps): 18 min on 32 vCPUs (AMD EPYC).", "VASP, rev-vdW-DF2 single point with band energies (24 atoms, 72 k-points, bands at 204 k-points, spin-polarised): 23 min on 32 vCPUs (AMD EPYC).", "Together these used 68 vCPU-hours."]}}